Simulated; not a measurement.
{"formula": "Sr2Rh3ZnSn4", "space_group": "P-4m2", "property": "Mössbauer parameters", "of": {"nucleus": "119Sn"}, "method": {"name": "r²SCAN", "program": "dft", "known_error": "In our tests its isomer shifts missed 27 measured ones by 0.12 mm/s on average, and its splittings were typically a quarter off, and too large for tin(II)."}, "notes": ["The parameters are for atoms at rest. Velocities are for the γ ray of 23.87 keV. The splitting has the sign of eQVzz, for the excited level's tabulated quadrupole moment Q of −132 mb (Stone, IAEA, INDC(NDS)-0833, 2021). A site's number counts its element's sites in the structure's order.", "The isomer shift is against CaSnO₃ or SnO₂, from the density at the nucleus by a straight line that is fitted to the measured shifts of 27 sites. How well it ranks similar crystals hasn't been tested.", "Spin–orbit coupling is left out, which can move the gradients at and beside Sn. In our tests it moved some heavy elements' by next to nothing, and Bi's in Bi₂Se₃ by over half."], "structure": {"cell": {"a": 4.581, "c": 10.793}, "sites": [["Sr", "2g", 0, 0.5, 0.2465], ["Rh", "1a", 0, 0, 0], ["Rh", "2g", 0, 0.5, 0.6254], ["Zn", "1b", 0.5, 0.5, 0], ["Sn", "1c", 0.5, 0.5, 0.5], ["Sn", "1d", 0, 0, 0.5], ["Sn", "2g", 0, 0.5, 0.8695]], "relaxed_in": "r²SCAN", "starting_structure": "a calculated one from the Alexandria database"}, "values": {"sites": {"Sn1": {"isomer_shift_mm_per_s": 1.73, "quadrupole_splitting_mm_per_s": 0.56, "Vzz_1e21_V_per_m2": -6.78, "asymmetry": 0, "Vzz_axis": "along c"}, "Sn2": {"isomer_shift_mm_per_s": 1.74, "quadrupole_splitting_mm_per_s": 0.72, "Vzz_1e21_V_per_m2": -8.64, "asymmetry": 0, "Vzz_axis": "along c"}, "Sn3": {"isomer_shift_mm_per_s": 1.79, "quadrupole_splitting_mm_per_s": -0.31, "Vzz_1e21_V_per_m2": 3.68, "asymmetry": 0.06, "Vzz_axis": "at right angles to c"}}, "mean_isomer_shift_mm_per_s": 1.76}, "ground_state": {"method": "r²SCAN", "program": "dft", "energy_above_hull_meV_per_atom": 75, "magnetic_order": "none"}, "notes_on_the_results": {"notes": ["By Löwdin's projections, Sn1's valence shell holds 1.32 s and 2.62 p electrons, of which the p orbital along the axis of Vzz holds 0.97 electrons, and the two across it 0.83 each on average; Sn2's valence shell holds 1.32 s and 2.62 p electrons, of which the p orbital along the axis of Vzz holds 0.98 electrons, and the two across it 0.82 each on average; Sn3's valence shell holds 1.40 s and 3.04 p electrons, of which the p orbital along the axis of Vzz holds 1.10 electrons, and the two across it 0.97 each on average. These counts move charge from anions to cations, so they compare only between sites with like neighbours, and to about 0.03 electron. In our tests an imbalance of under 0.2 electron followed the gradient poorly. In a few test crystals an s electron was worth about +3.6 mm/s of shift, and a p electron −0.4."]}, "run_times": {"this_property": ["r²SCAN single point with electric field gradients (10 atoms, 1,690 k-points): 28 s on 16 vCPUs (AMD EPYC).", "r²SCAN single point with electric field gradients (10 atoms, 784 k-points): 54 s on 4 vCPUs (AMD EPYC).", "r²SCAN single point (10 atoms, 384 k-points): 39 s on 4 vCPUs (AMD EPYC).", "Together these used 14 vCPU-minutes."]}}